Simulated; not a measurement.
{"formula": "CuBSe2", "space_group": "I-42d", "property": "point defect", "of": {"defect": "As on Se's site"}, "method": {"name": "HSE06 supercell at one k-point, with the atoms held where r²SCAN left them after a search in PBEsol, and corrected for its size", "program": "VASP 6.6.1, with our DFT code for the band gap and the permittivities, our DFT code for the step to the valence-band top, and pydefect 0.10.1 for the correction", "known_error": "Only two deep acceptors' levels were checked, which were 0.06 and 0.13 eV deeper than measured. Any check of this hybrid's levels against measurement, here or in the notes, used r²SCAN's step from the supercell's highest filled level to the valence-band top. None was repeated with the hybrid's own step, which is used here. That step is calculated in our DFT code, and is taken to be the same in VASP."}, "notes": ["Charges from +1 to −1 were calculated, in a supercell of 48 atoms whose images lie 9.7 Å apart. There, at one mean-value k-point, away from Γ, VASP relaxed six defect structures with PBEsol, and then, with r²SCAN, the best at each charge that the defect held. A relaxation stops, often at its first step in the second functional, once it is predicted to gain under 4 meV more in the first or 8 meV in the second, and that gain is counted. One that runs out of steps may have up to 50 meV left. The size correction (after Kumagai and Oba) uses a static permittivity of 9.9.", "Only the nearest neighbours are listed, so longer bonds may be left out.", "The remaining notes are on the crystal's structure and ground state.", "r²SCAN puts Cu's and Ag's filled d levels too high, so such a compound's gap is typically 0.6 to 1.1 eV too narrow, and can close."], "values": {"host_band_gap_eV": 2.39, "stable_charges": [0, -1], "transition_levels": [{"charges": "0/-1", "above_valence_band_eV": 0.61, "below_conduction_band_eV": 1.79}]}, "structure": {"cell": {"a": 5.287, "c": 9.67}, "sites": [["Cu", "4a", 0, 0, 0], ["B", "4b", 0, 0, 0.5], ["Se", "8d", 0.2963, 0.25, 0.125]], "relaxed_in": "r²SCAN", "starting_structure": "a calculated one from the Materials Project"}, "ground_state": {"method": "r²SCAN", "program": "our DFT code", "energy_above_hull_meV_per_atom": 42, "magnetic_order": "none"}, "notes_on_the_results": {"notes": ["VASP then ran HSE06 on two of the defect's structures and on the perfect cell, with the atoms held. Those are the states that were stable in r²SCAN or might become so, and the hybrid hasn't tested any other charge. The valence-band top is the perfect cell's highest level, moved by HSE06's own step from its k-point to the true top, and the gap of 2.4 eV is HSE06's by our DFT code. The step from the perfect cell's highest filled level to the valence-band top is 0.47 eV, by two HSE06 runs in our DFT code on r²SCAN's structures: the perfect supercell at its one k-point, and the crystal's own cell on a k-mesh. Having only one k-point shifts that level, usually downwards through the exact exchange, and counting the step from it cancels that error.", "As the Fermi level rises through the gap, the defect's charge goes from 0 to −1. (0/−1) lies 0.61 eV above the valence-band top and 1.79 eV below the conduction-band bottom. No positive state was found to be stable in the gap.", "Counting from the valence-band top, the study from r²SCAN's energies, in the same gap, has (0/−1) at 0.80 eV.", "At a charge of −1, it has 2 B at 2.05 Å and 2 Cu at 2.32 Å, where Se had 2 B at 2.09 Å and 2 Cu at 2.38 Å. At a charge of 0, with one unpaired electron and 62% of the atoms' spin on one As and two Cu, it has 2 B at 2.07 Å and 2 Cu at 2.34 Å, where Se had 2 B at 2.09 Å and 2 Cu at 2.38 Å."]}, "run_times": {"this_property": ["Our DFT code, r²SCAN single point (8 atoms, 75 k-points): 4 s on 4 vCPUs (AMD EPYC).", "Our DFT code, HSE06 single point with band energies (8 atoms, 75 k-points, bands at 2 k-points): 17 s on 16 vCPUs (AMD EPYC).", "Our DFT code, r²SCAN single point with band energies (8 atoms, 147 k-points, bands at 4 k-points): 13 s on 4 vCPUs (AMD EPYC).", "Our DFT code, r²SCAN DFPT Γ-point phonons, permittivity and Born charges with their ground state (8 atoms, 5×5×5 k-mesh, 5×5×5 k-mesh for the density and further k-points of its own for the field's response): 31 s on 16 vCPUs (Intel Xeon).", "pydefect, finite-size charge corrections, 10 runs: 2 to 3 s each on 4 vCPUs (Intel Xeon), summing to 21 s.", "Our DFT code, HSE06 single point of the perfect supercell for the step to the valence-band top (48 atoms, 1 k-point): 12 s on 16 vCPUs (Intel Xeon).", "Our DFT code, HSE06 single point with band edges for the step to the valence-band top (8 atoms, 180 k-points): 16 s on 16 vCPUs (Intel Xeon).", "Its runs, timed or not, include those on the perfect crystal, and the semilocal search for the defect's structures."]}}